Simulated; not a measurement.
{"formula": "MnGa2Br4Cl4", "space_group": "C2/m", "property": "magnetic ground state among collinear orders", "method": {"name": "r²SCAN+U+rVV10 (U = 1.7 eV on Mn)", "program": "dft", "known_error": "On oxides and halides with a U in our tests, it told rightly whether a magnet has a net moment or is an antiferromagnet in 158 of 184, missed measured ordered moments by 0.3 μB on average, and gave an order to 10 of 11 that really have none. Its competing phases and elements may have used any of our builds. Put on one zero, their energies agreed within 0.13 meV per atom in nine of ten, but about one magnetic run in fifty ended in another state."}, "notes": ["The moments are spins alone, and a site's is that within a sphere whose radius is about 0.4 of its atom's shortest bond.", "In our tests on five chlorides and bromides, the gap in r²SCAN with a U was up to 1.5 eV too narrow."], "caution": "Some of these results are doubtful; see the notes after them.", "structure": {"cell": {"a": 12.551, "b": 8.176, "c": 6.169, "beta": 92.69}, "sites": [["Mn", "2a", 0, 0, 0], ["Ga", "4i", 0.1858, 0, 0.6313], ["Br", "4i", 0.1841, 0, 0.2517], ["Br", "4i", 0.3595, 0, 0.755], ["Cl", "8j", 0.0889, 0.205, 0.7566]], "relaxed_in": "r²SCAN+U+rVV10 (U = 1.7 eV on Mn)", "starting_structure": "a calculated one from the Open Quantum Materials Database"}, "values": {"magnetic_order": "antiferromagnetic", "kind_of_order_is_decided_in_this_method": true, "net_moment_μB_per_formula_unit": 0.0, "site_moments_μB": {"Mn": [4.5, -4.5]}, "list_of_orders": [{"order": "the ground state's order (spins opposed in all of the Mn–Mn pairs at 6.17 Å and all at 7.49 Å)", "energy_meV_per_magnetic_atom": -0.6}, {"order": "spins opposed in all of the Mn–Mn pairs at 6.17 Å and half at 7.49 Å", "energy_meV_per_magnetic_atom": -0.4}, {"order": "spins opposed in none of the Mn–Mn pairs at 6.17 Å and all at 7.49 Å", "energy_meV_per_magnetic_atom": -0.3}, {"order": "spins opposed in all of the Mn–Mn pairs at 6.17 Å and none at 7.49 Å", "energy_meV_per_magnetic_atom": -0.3}, {"order": "parallel spins", "energy_meV_per_magnetic_atom": 0}]}, "ground_state": {"method": "r²SCAN+U+rVV10", "program": "dft", "energy_above_hull_meV_per_atom": 7}, "notes_on_the_results": {"notes": ["By their coarse meshes of k-points, the list's energies can be several meV off.", "The lowest orders that were compared lie within 1 meV per magnetic atom of each other, so in this method the crystal would order only below about 10 K, if at all, unless other pairs of spins couple more strongly.", "The crystal's relaxation moved far from the starting structure.", "Spins are opposed in all of the Mn–Mn pairs at 6.17 Å and in all at 7.49 Å. With its spins parallel, the net moment is 5.00 μB per formula unit, which counts the spin outside the spheres too.", "This is the lowest state found from ten collinear starts. The list's distances and energies, per Mn, are from rougher runs with fewer k-points, on the structure relaxed from parallel spins. With the full k-points, and relaxed only where that promised a gain, this state lies 0.6 meV per Mn below parallel spins. Relaxing this order promised next to no gain, so its structure is the one to which the parallel start relaxed. The list leaves out further states, from −0.2 up."]}}